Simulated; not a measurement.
{"formula": "U(PO4)F2", "space_group": "Pmmn", "property": "electric field gradients and quadrupole couplings", "method": {"name": "r²SCAN+rVV10", "program": "dft", "known_error": "In our tests on 74 crystals, none a known magnet or with a U, 83 quadrupole couplings lay typically 10% from the measured ones, but small ones can be far off, and in four salts with nearly degenerate d orbitals Fe's Mössbauer splittings were mostly 1.6 to 3 times too large."}, "notes": ["The gradients are for atoms at rest. Vzz is the tensor's principal value of largest size. A coupling is the size of eQVzz/h, for the isotope's tabulated quadrupole moment Q (Stone, IAEA, INDC(NDS)-0833, 2021). A site's number counts its element's sites in the structure's order.", "Spin–orbit coupling is left out, which can move the gradients at and beside U. In our tests it moved some heavy elements' by next to nothing, and Bi's in Bi₂Se₃ by over half.", "The gradients are those of the magnetic state, whose order, uneven filling of the orbitals or slight distortion can give a site a gradient or an asymmetry that the structure's symmetry forbids. Where it makes a site's atoms differ, the largest is given. An NQR line leaves out the hyperfine field of that order, which would split it.", "The remaining notes are on the crystal's structure and ground state.", "A partly filled 5f shell has several states in r²SCAN, and a calculation can end in one that is up to 0.1 eV per atom above the lowest, with another gap and another ranking of the magnetic orders.", "The ground state's moments on uranium are the spins alone, without the orbital moments that spin–orbit coupling brings. The real moments on uranium, and their order, may be quite different, or they may vanish.", "r²SCAN puts the filled 5f levels of uranium too high and the empty ones too low, so the real gap may be much wider than r²SCAN's, as it was by 1.5 to 2 eV in our tests of three dioxides.", "With spin–orbit coupling a gap in r²SCAN+rVV10 is usually too narrow, so it needn't be nearer the real one than the gap without.", "r²SCAN+rVV10 can choose the wrong magnetic order, or give one to a crystal that really has none."], "caution": "The crystal's structure or ground state is in some doubt; see the notes after the results.", "values": {"sites": {"U": {"Vzz_1e21_V_per_m2": null}, "P": {"Vzz_1e21_V_per_m2": -1.22, "asymmetry": 0.49}, "O1": {"Vzz_1e21_V_per_m2": 9.26, "asymmetry": 0.06, "Vzz_axis": "towards a neighbouring P", "isotope": "17O", "quadrupole_coupling_size_MHz": 5.73, "highest_NQR_line_MHz": 1.72}, "O2": {"Vzz_1e21_V_per_m2": 9.57, "asymmetry": 0.02, "Vzz_axis": "towards a neighbouring P", "isotope": "17O", "quadrupole_coupling_size_MHz": 5.92, "highest_NQR_line_MHz": 1.78}, "F": {"Vzz_1e21_V_per_m2": 3.22, "asymmetry": 0.24}}}, "structure": {"origin_choice": 2, "cell": {"a": 5.6, "b": 6.859, "c": 7.048}, "sites": [["U", "2a", 0.25, 0.25, 0.2438], ["P", "2b", 0.25, 0.75, 0.0975], ["O", "4e", 0.25, 0.567, 0.2208], ["O", "4f", 0.5255, 0.25, 0.0291], ["F", "4f", -0.0031, 0.25, 0.4473]], "relaxed_in": "r²SCAN+rVV10", "starting_structure": "a calculated one from the Alexandria database"}, "ground_state": {"method": "r²SCAN+rVV10", "program": "dft", "energy_above_hull_meV_per_atom": 0, "magnetic_order": "antiferromagnetic", "kind_of_order_is_decided_in_this_method": false}, "notes_on_the_results": {"notes": ["In 10²¹ V/m², Vzz comes out as −4.57 (asymmetry 0.49) at U. That isn't given as a value, since the f shell may be partly filled, and this calculation can't be relied on for which of its orbitals are filled.", "By Löwdin's projections, O1's p orbital along the axis of Vzz holds 1.51 electrons, and the two across it 1.74 each on average; O2's p orbital along the axis of Vzz holds 1.50 electrons, and the two across it 1.75 each on average. These counts move charge from anions to cations, so they compare only between sites with like neighbours, and to about 0.03 electron. In our tests such counts followed large changes of a gradient, but not always those of about 10%.", "The remaining notes are on the crystal's structure and ground state.", "The magnetic order is undecided, since the lowest states are too close to rank with confidence.", "The gap depends on the order: in r²SCAN+rVV10 and on the same k-points, another state, with a net moment of 1.0 μB per formula unit, has a gap that is 0.10 eV narrower."]}, "run_times": {"this_property": ["r²SCAN+rVV10 single point with electric field gradients (32 atoms, 90 k-points, spin-polarised): 2.0 min on 16 vCPUs (Intel Xeon).", "r²SCAN+rVV10 single point (32 atoms, 90 k-points, spin-polarised): 2.3 min on 16 vCPUs (Intel Xeon).", "Together these used 69 vCPU-minutes."]}}